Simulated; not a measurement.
{"formula": "Hg2IrF8", "space_group": "C2/m", "property": "effective masses", "method": {"name": "r²SCAN without spin–orbit coupling or phonons, as the bare bands' conductivity masses, averaged over each edge's carriers at 300 K", "program": "The DFT code and BoltzTraP2 26.3.1"}, "notes": ["A carrier's mass is the harmonic mean over directions.", "The distance to the next band is the least at one k-point, among the states within 0.1 eV of the edge.", "A density-of-states mass is that of one band with both spins which would hold as many carriers.", "Spin–orbit coupling on its heavy atoms can change the masses markedly.", "The moments are held in their order, which a real crystal may have lost at 300 K. Another order, even of nearly the same energy, can halve or double a heavy mass.", "Values are capped at 50 mₑ. A heavier mass is only rough, and the interpolation's noise can make it far too light.", "Coordinates of k are in the reciprocal axes of the conventional cell.", "The remaining notes are on the crystal's structure and ground state.", "The magnetic orders were compared without spin–orbit coupling, which is strong on Ir, and can change which is lowest.", "r²SCAN can choose the wrong magnetic order, or give one to a crystal that really has none."], "caution": "Some of these results are doubtful; see the notes after them.", "structure": {"cell": {"a": 9.57, "b": 7.445, "c": 4.633, "beta": 109.65}, "sites": [["Hg", "4i", 0.3431, 0, 0.6385], ["Ir", "2a", 0, 0, 0], ["F", "4i", 0.121, 0, 0.7455], ["F", "4i", 0.41, 0, 0.1897], ["F", "8j", 0.1398, 0.1737, 0.2583]], "relaxed_in": "r²SCAN", "starting_structure": "a calculated one from the Alexandria database"}, "values": {"electron_mass_mₑ": 27, "electron_masses_by_direction_mₑ": {"at 17° from [10−1]": 20, "at 23° from [101]": 26, "along b": 44}, "electron_density_of_states_mass_mₑ": 9.3, "effective_density_of_conduction_states_at_300_K_per_cm3": 7.1e+20, "conduction_bottom_at": "zone-boundary point k = (0, 0, 0.5)", "distance_to_the_next_conduction_band_of_its_spin_eV": 0.46, "distance_to_the_conduction_bottom_of_the_other_spin_eV": 0.43, "hole_mass_mₑ": 12, "hole_masses_by_direction_mₑ": {"at 3° from c": 4.4, "at 3° from the normal to the bc plane": "over 50", "along b": "over 50"}, "hole_density_of_states_mass_mₑ": 8.3, "effective_density_of_valence_states_at_300_K_per_cm3": 6e+20, "valence_top_at": "zone-boundary point k = (1, 0, 0)", "distance_to_the_next_valence_band_of_its_spin_eV": 0.26, "distance_to_the_valence_top_of_the_other_spin_eV": 0.29}, "ground_state": {"method": "r²SCAN", "program": "dft", "energy_above_hull_meV_per_atom": 2, "magnetic_order": "ferromagnetic", "kind_of_order_is_decided_in_this_method": false}, "notes_on_the_results": {"notes": ["Holes, whose edge lies at the zone-boundary point k = (1, 0, 0): 4.36 mₑ at 3° from c, 64 at 3° from the normal to the bc plane and 68 along b, with a harmonic mean of 11.5. Their density-of-states mass, that of one band with both spins which would hold as many carriers as all their valleys do, is 8.28 mₑ. At the edge's own wavevector, the next band of its spin lies 0.95 eV lower. Among the states within 0.1 eV of the edge, that vertical distance falls to about 0.26 eV. The other spin's edge lies about 0.29 eV lower.", "HSE06 puts the valence top at zone-boundary point k = (1, 0, −0.5), so the holes' masses may differ from these.", "The gap of these bands, 0.36 eV, is well under HSE06's, 2.04, so their edges may be other states than the real ones, or have other shapes.", "The remaining notes are on the crystal's structure and ground state.", "The magnetic order is undecided, since the lowest states are too close to rank with confidence.", "Without a U, the gap in r²SCAN of a compound with moments on an open d shell can be several times too narrow."], "on_the_method": {"known_error": "We have no test on magnets or on bands as narrow as its electrons' and holes', whose masses depend strongly on the functional, and whose real carriers often hop as small polarons."}}, "run_times": {"this_property": ["r²SCAN single point with band energies, 4 runs (11 atoms, 256 k-points, spin-polarised): from 16 s (bands at 115 k-points) to 26 s (bands at 320 k-points) on 16 vCPUs, summing to 77 s.", "BoltzTraP2, band interpolation and Boltzmann transport (11 atoms, 5 bands, 156 irreducible k-points): 4 s on 4 vCPUs (AMD EPYC).", "Together these used 21 vCPU-minutes."]}}